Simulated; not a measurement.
{"property": "core-level binding energies and their shifts (XPS)", "surface": "amorphous SiO₂ with 4.1 OH per nm²", "species": "What this step leaves on the surface.", "step": "Co-reactant's ligand exchange, on amorphous SiO₂ with 4.1 OH per nm²: first SiCl₄ binds at O–H and loses Cl as HCl; and in this step H₂O replaces the grafted group's Cl with OH, releasing HCl", "equation": "O–SiCl₃* + H₂O → O–SiCl₂(OH)* + HCl", "notation": "A star marks what is bound to the surface. The atoms before a grafted atom count the surface's hydrogens that its ligands have taken, and it may be bonded to more.", "molecules": ["SiCl₄, silicon tetrachloride", "H₂O, water", "HCl, hydrogen chloride"], "structure_from": "r²SCAN+rVV10 in our DFT code relaxed it, after a search with a learned potential. In that functional the step's energy is -0.34 eV, where a negative one is downhill. That doesn't show that the step occurs, and the product may have lower forms.", "series": ["Core levels after a step on several surfaces: first SiCl₄ binds at X–H and loses Cl as HCl; and in this step H₂O replaces the grafted group's Cl with OH, releasing HCl, changing the surface", "Core levels after a step on amorphous SiO₂ with 4.1 OH per nm²: first SiL₄ binds at O–H and loses L as HL; and in this step H₂O replaces the grafted group's L with OH, releasing HL, changing the ligand L", "Core levels after a step on amorphous SiO₂ with 4.1 OH per nm²: first a precursor of Si binds at O–H and loses Cl as HCl; and in this step H₂O replaces the grafted group's Cl with OH, releasing HCl, changing the rest of the precursor", "Core levels after a step on amorphous SiO₂ with 4.1 OH per nm²: H₂O replaces one Cl of grafted SiCl₄, changing the number of ligands lost to the surface before"], "slab": "The slab was cut from a glass that the learned potential PET-MAD-S 1.6 quenched from the melt, and that r²SCAN+rVV10 relaxed to zero stress. Its lower part is held, and the cut bonds there are capped with H or OH. That potential chose which silanols to condense, and annealed the top, and r²SCAN+rVV10 then chose among several forms. Here its cell has 61 O, 30 Si, 12 H and 2 Cl in all, on 1.45 nm², which makes 0.69 of the added species per nm². This is one patch of 1.5 nm² of one glass, whose sites differ from each other and from other patches'. It has strained small rings, and hollows about 5 Å deep. The clean face is metastable, as a rearranged form of a slab of 101 atoms lies about 1.6 eV lower in r²SCAN+rVV10.", "definition": "A binding energy is the energy that takes one electron out of that atom's core shell, with the other electrons relaxed and the nuclei held, as in the main line of an X-ray photoelectron spectrum (XPS). It counts from the clean face's vacuum level, with the substrate's own lines held where they are on the clean face, as spectra are aligned in practice. A measured spectrum counts from the sample's Fermi level, and so lies several eV lower, so it's the distances between the lines here, the substrate's included, that compare with one. A shift is this line less the other, so that a positive one is a higher binding energy. Its initial-state part is the change in the depth of the shell's Kohn–Sham level without a hole, and its final-state part is the rest, which is negative where the hole is better screened. Satellites, multiplets and vibrations are left out.", "method": "Plane-wave PAW DFT in VASP 6.6.1, in r²SCAN, HSE06 and PBEsol, all on that one structure, with a cutoff of 450 eV, real-space projectors, Gaussian smearing of 0.05 eV, the Γ point, and the Coulomb kernel cut off across the vacuum. The PAW files are O, Si_GW, H and Cl_GW. Each energy is the difference of two self-consistent total energies, with and without the hole (ΔSCF). The hole is spherical and has no spin, and the rest of the core is frozen. The runs have no spin. The electron leaves the slab. Our own classical correction turns the thin slab, with a hole in every cell, into a thick solid with one hole. It treats the hole as a charge in a layered dielectric (after Komsa and Pasquarello, Phys. Rev. Lett. 110, 095505, 2013), whose permittivity is the slab's own answer to a field in r²SCAN. With a hole the bands' fillings are held, with few or no empty bands, so VASP's warnings of too few bands and of their order are expected. The energy is minimised until a step gains under 3 meV, or for at most 16 steps (twice, if those still gain over 30), in PBEsol from the ground state's orbitals, and then in each other functional from the last one's. That aims at the state which grows out of the ground state, though where the hole pulls an empty level down, electrons can drift into it. Charges are Bader's, from critic2, and count the hole's own. They're only a rough guide to a shift, since a hole makes its atom's basin swell, and the border between two atoms of one element moves easily. So a species' gain of Bader electrons overstates what the hole draws from the slab, most of all where its atom is bonded to the surface. A bond here is a distance within about 0.4 Å of the sum of two covalent radii. For H that is 0.3 Å, so a line's fragment may be named without an H that bridges to the surface.", "scale": "The calculation gives only differences, so each functional is made to match one measured line of each element, which no shift depends on: Si 2p3/2 at 107.1 eV in SiH4 gas (our estimate from the 107.3 eV that Ozaki et al., 2016 give for Si 2p, which we take for the doublet's centre); Cl 2p3/2 at 207.39 eV in HCl gas (as given by Beach, 1985); O 1s at 539.9 eV in H2O gas (as given by Ozaki et al., 2016).", "known_errors": "Our lab check was on OH, water and small molecules on oxides, half of them on TiO₂. r²SCAN missed 14 measured shifts between two lines of one element in one sample by 0.30 eV on average, or 11% of their mean size (HSE06 by 0.31 eV and PBEsol by 0.29 eV), and by 1.1 at most, and had the right sign in 14 of the 14 of 0.2 eV or more. It missed 4 distances between lines of unlike elements by 0.34 eV on average, or 0.16% (HSE06 by 0.26 eV and PBEsol by 0.53 eV), and by 0.5 at most. That met our own marks. It had no case like this one, with such a species on this sort of substrate, so these values' errors may be larger. On the molecules by which we chose the PAW files, r²SCAN's shifts differed on average from those of all-electron PySCF, whose whole core relaxes, by 0.18 eV for Si (7%; 6 molecules; 0.11 eV in the final-state part alone), 0.09 eV for Cl (3%; 7 molecules; 0.03 eV in the final-state part alone) and 0.03 eV for O (2%; 8 molecules; 0.05 eV in the final-state part alone). In tests on a few insulators and semiconductors, a line moved by 0.03 eV on average and 0.16 at most with the holes twice as far apart, at the same coverage (21 holes, in PBEsol); by 0.03 eV on average and 0.10 at most with a thicker slab (9 holes, in PBEsol); by 0.01 eV on average and 0.08 at most with a finer k-mesh (15 holes, in PBEsol); by 0.03 eV on average and 0.13 at most with a cutoff of 600 eV and exact projectors (9 holes, in r²SCAN). Between our thin slabs of one compound, the distance of the substrate's own lines from each other varies by up to about 0.4 eV (0.7 in SrTiO₃). No shift of a surface species from a free molecule was checked against measurements, and such a one also has the error of the face's vacuum level. The lines are for this coverage, and include the field of the species in the other cells. In three PBEsol tests outside metals, a quarter of the coverage moved a line by 0.14 to 0.37 eV, or 14 to 27% of the species' change to the vacuum level. A line also depends on its structure: bonds 0.02 Å shorter moved one molecule's Hf 4f by 0.22 eV.", "substrate": {"about": "Its own lines are of a hole on one atom near the clean slab's middle, which is only 5 Å under its outermost atoms, moved by their initial-state shifts to the mean of that element's atoms there.", "binding_energy_eV": {"Si 2p3/2": {"r²SCAN": 108.86, "HSE06": 108.91, "PBEsol": 108.59}, "O 1s": {"r²SCAN": 538.2, "HSE06": 538.17, "PBEsol": 538.16}}, "standard_deviation_of_those_atoms'_levels_in_r²SCAN_eV": {"Si": 0.18, "O": 0.16}, "electronic_permittivity_in_the_slab's_middle_in_r²SCAN": 2.3, "change_of_the_vacuum_level_from_the_clean_face's_in_r²SCAN_eV": 0.33}, "lines": [{"line": "Si 2p3/2", "atom": "Si1", "which_is": "Si in Cl2HOSi, bonded to O and 2 Cl, and to O of the surface", "atoms_like_it_with_itself": 1, "bond_lengths_ang": {"O": [1.6], "Cl": [2.02, 2.05], "surface O": [1.62]}, "height_over_the_clean_face's_outermost_heavy_atom_ang": 0.9, "binding_energy_eV": {"r²SCAN": 109.09, "HSE06": 109.16, "PBEsol": 108.84}, "shifts": [{"from": "the substrate's own line", "eV": {"r²SCAN": 0.23, "HSE06": 0.25, "PBEsol": 0.25}, "initial-state_part_in_r²SCAN_eV": 0.25, "final-state_part_in_r²SCAN_eV": -0.02}, {"from": "free SiCl4's Si bonded to 4 Cl", "eV": {"r²SCAN": -1.11, "HSE06": -1.12, "PBEsol": -1.15}, "initial-state_part_in_r²SCAN_eV": -0.87, "final-state_part_in_r²SCAN_eV": -0.24}], "in_r²SCAN": {"bader_charge_without_and_with_the_hole_e": [3.08, 2.95], "species'_gain_of_bader_electrons_with_the_hole": 0.23, "correction_for_the_hole's_images_already_included_eV": 2.46}}, {"line": "Cl 2p3/2", "atom": "Cl2", "which_is": "Cl in Cl2HOSi, bonded to Si", "atoms_like_it_with_itself": 2, "bond_lengths_ang": {"Si": [2.02]}, "height_over_the_clean_face's_outermost_heavy_atom_ang": 2.5, "binding_energy_eV": {"r²SCAN": 205.92, "HSE06": 205.94, "PBEsol": 205.88}, "shifts": [{"from": "free SiCl4's Cl bonded to Si", "eV": {"r²SCAN": -0.79, "HSE06": -0.78, "PBEsol": -0.81}, "initial-state_part_in_r²SCAN_eV": -0.4, "final-state_part_in_r²SCAN_eV": -0.39}], "in_r²SCAN": {"bader_charge_without_and_with_the_hole_e": [-0.74, 0.06], "species'_gain_of_bader_electrons_with_the_hole": 0.09, "range_of_the_like_atoms'_initial-state_shifts_from_this_one_eV": [0.0, 0.3], "correction_for_the_hole's_images_already_included_eV": 2.59}}, {"line": "O 1s", "atom": "O3", "which_is": "O in Cl2HOSi, bonded to H and Si", "atoms_like_it_with_itself": 1, "bond_lengths_ang": {"H": [0.98], "Si": [1.6]}, "hydrogen_bonds": ["donated to O, 1.82 Å from the H"], "height_over_the_clean_face's_outermost_heavy_atom_ang": 0.9, "binding_energy_eV": {"r²SCAN": 538.31, "HSE06": 538.3, "PBEsol": 538.25}, "shifts": [{"from": "the substrate's own line", "eV": {"r²SCAN": 0.11, "HSE06": 0.13, "PBEsol": 0.09}, "initial-state_part_in_r²SCAN_eV": -0.28, "final-state_part_in_r²SCAN_eV": 0.39}, {"from": "free H2O's O bonded to 2 H", "eV": {"r²SCAN": -1.59, "HSE06": -1.6, "PBEsol": -1.65}, "initial-state_part_in_r²SCAN_eV": 0.58, "final-state_part_in_r²SCAN_eV": -2.17}], "in_r²SCAN": {"bader_charge_without_and_with_the_hole_e": [-1.5, -0.88], "species'_gain_of_bader_electrons_with_the_hole": 0.13, "correction_for_the_hole's_images_already_included_eV": 2.45}}, {"line": "O 1s", "atom": "O4", "which_is": "surface O bonded to Si, and to Si of the species", "atoms_like_it_with_itself": 1, "bond_lengths_ang": {"Si": [1.62], "species Si": [1.62]}, "height_over_the_clean_face's_outermost_heavy_atom_ang": -0.4, "binding_energy_eV": {"r²SCAN": 538.3, "HSE06": 538.29, "PBEsol": 538.27}, "shifts": [{"from": "the substrate's own line", "eV": {"r²SCAN": 0.09, "HSE06": 0.12, "PBEsol": 0.11}, "initial-state_part_in_r²SCAN_eV": 0.02, "final-state_part_in_r²SCAN_eV": 0.07}], "in_r²SCAN": {"bader_charge_without_and_with_the_hole_e": [-1.61, -0.9], "correction_for_the_hole's_images_already_included_eV": 2.35}}], "agreement_of_the_functionals": {"shifts_whose_sign_they_agree_on": 4, "shifts_whose_sign_they_disagree_on": 0, "other_shifts_within_0.1_eV_of_zero_in_one_or_more": 2, "their_mean_span": "0.04 eV, or 6% of the shifts' mean size"}, "clean_face's_top_atoms'_binding_energies_in_r²SCAN_eV": ["O bonded to H and Si, 0.0 Å deep: 537.80", "O bonded to H and Si, 0.4 Å deep: 538.92", "Si bonded to 4 O, 1.7 Å deep: 108.88", "O bonded to 2 Si, 2.8 Å deep: 538.15"], "structure": {"about": "In Å, with z along the outward normal. The atoms with lines are numbered, and the rest of the species and the slab's nearest atoms follow.", "cell_ang": [[12.048, 0.0, 0.0], [-0.184, 12.041, 0.0], [0.0, 0.0, 23.0]], "atoms": ["Si1 0.00 0.00 0.00", "Cl2 0.22 -1.09 1.68", "O3 -1.21 1.05 0.07", "O4 -0.10 -1.02 -1.25", "Cl 1.69 1.13 -0.26", "H -2.15 0.80 -0.09", "Si -0.97 -1.17 -2.60", "O -3.78 0.94 -0.88", "H -3.66 1.90 -1.05", "H 0.50 3.00 -0.91", "H -2.01 3.16 -1.09", "O -0.70 -2.67 -3.18", "O -0.56 0.00 -3.63", "O -2.53 -0.93 -2.27", "Si -3.86 0.02 -2.20", "O -2.91 3.31 -1.43", "O -0.22 3.60 -1.16"]}, "run_times": ["the ground state of a slab in VASP, in PBEsol and then r²SCAN and then HSE06, with its answer to a field (105 atoms): 1,028 s on 16 vCPUs (AMD EPYC).", "a core hole of a slab in VASP, in PBEsol and then r²SCAN and then HSE06, 4 runs (105 atoms): 503 to 637 s each on 16 vCPUs (AMD EPYC)."]}